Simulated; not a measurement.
{"formula": "Rb2PrDyTe4", "space_group": "P2/m", "property": "refractive index and optical absorption", "method": {"name": "r²SCAN+rVV10 by independent particles, moved to HSE06's gap, without excitons, local fields, phonons or spin–orbit coupling", "program": "our DFT code", "known_error": "We have no test with 4f electrons held in the core, and in our tests on 54 other crystals with direct gaps over 1.2 eV, it missed the refractive index measured below the gap by 3% on average."}, "notes": ["If p, d or f levels of Te form a band edge, spin–orbit coupling mixes them, which can brighten a weak or forbidden transition, though not one that parity forbids, and can shrink the spread between polarisations. The 4f electrons of Pr and Dy are held in the core, so every transition from or to them is missing, and the real crystal can absorb light below these onsets.", "The onsets share the error of HSE06's gap. In our tests on six semiconductors with 4f electrons in the core, HSE06's gap was narrower than the measured one, mostly an edge of absorption, by 0.35 eV on average and by up to 0.6.", "The remaining notes are on the crystal's structure and ground state.", "Pr and Dy are calculated as trivalent, with their 4f electrons held in the core, so those moments and levels are left out. Their PAW files are pslibrary's, regenerated with an added f projector that was set by agreement with VASP.", "The gap in r²SCAN+rVV10 is typically 20 to 30% too narrow, by our tests.", "With spin–orbit coupling a gap in r²SCAN+rVV10 is usually too narrow, so it needn't be nearer the real one than the gap without.", "The ground state's values with spin–orbit coupling are our DFT code's without it, plus the changes that VASP finds in r²SCAN, since our DFT code can't add it with our PAW files that hold 4f electrons in the core."], "caution": "Some of these results are doubtful; see the notes after them.", "structure": {"cell": {"a": 7.901, "b": 4.557, "c": 8.846, "beta": 107.29}, "sites": [["Rb", "1a", 0, 0, 0], ["Rb", "1e", 0.5, 0.5, 0], ["Pr", "1f", 0, 0.5, 0.5], ["Dy", "1g", 0.5, 0, 0.5], ["Te", "2m", 0.2446, 0, 0.7076], ["Te", "2n", 0.274, 0.5, 0.2967]], "relaxed_in": "r²SCAN+rVV10", "starting_structure": "a calculated one from the Alexandria database"}, "values": {"refractive_index_at_long_wavelengths": 2.49, "electronic_permittivity": 6.18, "refractive_index_at_589_nm": 2.82, "refractive_index_at_589_nm_by_polarisation": {"perpendicular to the ab plane": 2.6, "along b": 2.92, "along a": 2.92}, "birefringence_at_long_wavelengths": 0.169, "birefringence_at_589_nm": 0.322, "abbe_number": null, "onset_of_direct_absorption_at_1_per_μm_eV": 2.61, "onset_above_band_gap_eV": 0.72, "onset_of_direct_absorption_at_10_per_μm_eV": 2.78, "direct_absorption_at_589_nm_per_μm": 0.11, "efficiency_of_an_ideal_solar_cell_0.5_μm_thick_by_direct_absorption_percent": 9.9}, "ground_state": {"method": "r²SCAN+rVV10", "program": "our DFT code", "energy_above_hull_meV_per_atom": 5, "magnetic_order_without_4f_moments": "none"}, "notes_on_the_results": {"notes": ["Every transition is moved up by 0.37 eV, which makes the least direct gap 1.90 eV, as in HSE06. That is also its band gap, to within 0.02 eV.", "The transition across r²SCAN+rVV10's least direct gap, at Γ, is weak: its Kane energy 2|p|²/m is 0.06 eV, as a mean over polarisations. That is summed over the 2 transitions within about 0.03 eV of the lowest. The first transition at that point whose mean Kane energy is 1 eV or more lies 0.82 eV higher.", "Direct absorption that is under 1 per μm, but can still matter in a thick piece, begins at the least direct gap of 1.90 eV.", "Some polarisation reaches 1 per μm at 2.55 eV, and at 2.72 eV all of them do, a spread of 0.16 eV. The first polarisation lies along b and the last nearly perpendicular to the ab plane, 90° apart.", "Up to 9 eV, the mean ε₂, smoothed by 0.1 eV, has peaks of 11 at 3.1 eV and 8.8 at 5.3 eV.", "Light of 589 nm lies above the direct gap, so the index there is the real part of a complex one, which we haven't tested and which can change fast with the wavelength. The mean index rises by 0.4703 from 656 to 486 nm, for an Abbe number of 3.9, which doesn't count, since the crystal absorbs at or near those wavelengths.", "Sunlight (AM1.5G) offers 17.2 mA/cm² above the band gap of 1.89 eV, of which a film 500 nm thick on a mirror, with no reflection at its front, absorbs 6.9. With only the radiative loss of a perfect absorber with that gap, a film's efficiency would be 9.9%.", "Spin–orbit coupling, which is left out, narrows the least direct gap by an estimated 0.29 eV, and may move the onsets by as much. The absorption at 589 nm could then be much stronger.", "The remaining notes are on the crystal's structure and ground state.", "The ground state's band edges weren't searched for again with spin–orbit coupling, so its gap with that may be too wide."]}, "run_times": {"this_property": ["Our DFT code, HSE06 single point with band energies (8 atoms, 45 k-points, bands at 4 k-points): 3.4 min on 16 vCPUs (Intel Xeon).", "Our DFT code, r²SCAN+rVV10 single point with independent-particle optics (8 atoms, 54 k-points, 114 bands, k·p interpolation between the k-points): 1.9 min on 4 vCPUs (Intel Xeon).", "Our DFT code, r²SCAN+rVV10 single point with independent-particle optics (8 atoms, 54 k-points, 1 k-point for the optics, 28 empty bands): 57 s on 4 vCPUs (Intel Xeon).", "Together these used 66 vCPU-minutes."]}}